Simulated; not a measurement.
{"formula": "Rb3SmCl6", "space_group": "P2_1/c", "property": "relaxed structure and formation energy", "method": {"name": "r²SCAN+rVV10", "program": "our DFT code"}, "notes": ["A learned potential took the relaxation's first steps, and DFT finished it. No distortion of lower symmetry was looked for, except any that an order of spins or orbitals brings, so the crystal may be unstable against one.", "The hull is built from a list of measured and predicted phases of these elements, in the same method. Most of those were relaxed by a learned potential and then loosely by DFT, which in a few left the potential's cell as it was.", "A label such as Rb1 counts that element's sites, in the structure's order.", "The formation energy is relative to bcc Rb, rhombohedral Sm and Cl₂ molecules.", "Sm is calculated as trivalent, with its 4f electrons held in the core, so their moment and levels are left out. Its PAW file is pslibrary's, regenerated with an added f projector that was set by agreement with VASP.", "Holding 4f in the core leaves false steps in formation energy from one lanthanide to the next. The energy above the hull mostly cancels these steps. A frozen 4f shell overstates the lanthanides' contraction. In our r²SCAN tests against measured cells, insulators' volumes were typically 2% too large with Pr or Nd and 1 to 2% too small with Dy to Tm, against 0.5% too large with Y, La or Lu. Sm's empty 4f level may really lie below the conduction band, and narrow the gap.", "The gap in r²SCAN+rVV10 is usually too narrow, unless a real 4f level lies inside it."], "structure": {"cell": {"a": 7.552, "b": 8.245, "c": 12.907, "beta": 122.95}, "sites": [["Rb", "2a", 0, 0, 0], ["Rb", "4e", 0.211, 0.08, 0.7439], ["Sm", "2d", 0.5, 0, 0.5], ["Cl", "4e", 0.1568, 0.1708, 0.4488], ["Cl", "4e", 0.2651, 0.7251, 0.4249], ["Cl", "4e", 0.4019, 0.0582, 0.2694]], "relaxed_in": "r²SCAN+rVV10", "before_relaxation": {"source": "a calculated one from the Open Quantum Materials Database", "space_group": "P2_1/c", "cell": {"a": 7.795, "b": 8.229, "c": 13.447, "beta": 124.35}, "sites": [["Rb", "2a", 0, 0, 0], ["Rb", "4e", 0.2168, 0.0684, 0.7429], ["Sm", "2d", 0.5, 0, 0.5], ["Cl", "4e", 0.1667, 0.1802, 0.4455], ["Cl", "4e", 0.2557, 0.7293, 0.4242], ["Cl", "4e", 0.3999, 0.0558, 0.2745]]}}, "values": {"formation_energy_eV_per_atom": -2.49, "energy_above_hull_meV_per_atom": 33, "band_gap_eV": 5.8, "gap_is_direct": false, "least_direct_gap_eV": 5.87, "density_g_per_cm3": 3.05, "volume_Å3_per_atom": 33.72, "magnetic_order_without_4f_moments": "none", "dimensions_of_bonding": 3, "is_polar": false, "nearest_neighbours_Å": {"Sm–Cl": 2.69, "Rb–Cl": 3.17}, "neighbours": {"Rb1": "6 Cl (4 at 3.17 and 2 at 3.24 Å) [RbCl₆ octahedron, angles 82 to 98°]", "Rb2": "8 Cl at 3.23 to 4.12 Å [1 more Cl at 4.68 Å]", "Sm": "6 Cl (2 at 2.69, 2 at 2.70 and 2 at 2.71 Å) [SmCl₆ octahedron]", "Cl1": "1 Sm at 2.70 Å and 4 Rb at 3.17 to 3.68 Å", "Cl2": "1 Sm at 2.71 Å and 4 Rb (3 at 3.24 to 3.43 and 1 at 4.12 Å)", "Cl3": "1 Sm at 2.69 Å and 3 Rb (1 at 3.17, 1 at 3.23 and 1 at 3.25 Å)"}, "lowest_mixture_of_other_formulas": [{"formula": "Rb2SmCl5", "space_group": "Pnma", "share_of_atoms": 0.8, "formation_energy_eV_per_atom": -2.583, "structure_is_from": "the Materials Project"}, {"formula": "RbCl", "space_group": "Pm-3m", "share_of_atoms": 0.2, "formation_energy_eV_per_atom": -2.282, "structure_is_from": "the Materials Project"}], "energy_above_that_mixture_meV_per_atom": 33}, "notes_on_the_results": {"notes": ["Another structure of this formula, one from the Materials Project in space group C2/c, lies 17 meV per atom below the crystal. That structure has a formation energy of −2.508 eV per atom and 31.7 Å³ per atom, and is listed with 40 atoms in its primitive cell. On its own mesh of k-points, that structure's gap is 5.4 eV in r²SCAN+rVV10.", "The RbCl in the mixture lies 5 meV per atom below its usual form, which is in space group Fm-3m (COD 9009736).", "No moments survive from a start with parallel spins.", "The band gap is indirect, from the zone-boundary point k = (0.5, 0, 0) to Γ. The least direct gap lies at the zone-boundary point k = (0.5, 0, 0). Here k is in the reciprocal axes of the conventional cell."], "on_the_method": {"known_error": "On compounds with a large volume per atom in our tests, it missed measured formation enthalpies by 0.06 eV per atom and volumes by 1.7% on average. Its competing phases and elements may have used any of our builds. Put on one zero, their energies agreed within 0.13 meV per atom in nine of ten, but about one magnetic run in fifty ended in another state."}}, "run_times": {"relaxation_and_ground_state": ["The learned potential PET-OMat, first guess at the structure, which DFT may not use (20 atoms): 12 s on 4 vCPUs (AMD EPYC).", "Our DFT code, r²SCAN+rVV10 single point, 2 runs (20 atoms): 12 s (60 k-points) and 14 s (18 k-points, spin-polarised) on 16 vCPUs (Intel Xeon).", "Our DFT code, r²SCAN+rVV10 relaxation (20 atoms, 18 k-points, 6 steps): 16 s on 16 vCPUs (Intel Xeon).", "Our DFT code, r²SCAN+rVV10 single point with band energies, 2 runs (20 atoms, 18 k-points): 16 s (bands at 45 k-points) and 17 s (bands at 69 k-points) on 16 vCPUs (Intel Xeon).", "Together these used 21 vCPU-minutes."]}}